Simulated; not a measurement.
{"formula": "HfSi", "space_group": "Pnma", "property": "relaxed structure and ground state", "method": {"name": "SCAN", "program": "VASP 6.6.1", "in_general": "The crystal is relaxed with density functional theory in VASP, a plane-wave PAW code, using SCAN, a meta-GGA functional, with spin. DFT starts from a learned potential's guess (PET-MAD or PET-OMat) where that lies near the starting structure, and from the starting structure too where the guess goes far. A few collinear magnetic orders are tried wherever a moment survives, and the relaxation keeps the starting symmetry unless such an order lowers it. All this is at 0 K, for perfectly ordered crystals, without zero-point energy, spin–orbit coupling, a Hubbard U or long-range dispersion forces. VASP gives the energies, forces and stresses, and our own optimiser moves the atoms and the cell, with the stress corrected for the finite cutoff."}, "structure": {"cell": {"a": 6.852, "b": 3.745, "c": 5.212}, "sites": [["Hf", "4c", 0.1749, 0.25, 0.1251], ["Si", "4c", 0.0437, 0.25, 0.6397]], "relaxed_in": "SCAN", "starting_structure": "a measured one from the Crystallography Open Database", "before_relaxation": {"space_group": "Pnma", "cell": {"a": 6.889, "b": 3.772, "c": 5.223}, "sites": [["Hf", "4c", 0.178, 0.25, 0.124], ["Si", "4c", 0.04, 0.25, 0.63]]}}, "values": {"volume_Å3_per_atom": 16.72, "density_g_per_cm3": 10.26, "formation_energy_eV_per_atom": -0.796, "band_gap_eV": 0.0, "magnetic_order": "none"}, "measured": ["Measured at an unlisted temperature: a = 6.889 Å, b = 3.772 Å and c = 5.223 Å (Russian Metallurgy, page 128, 1969; COD 1538648). The relaxed volume is 1.5% smaller. In the measured cell, the relaxed fractional coordinates put every atom within 0.06 Å of its measured place."], "notes_on_the_results": {"notes": ["Relaxed HfSi: space group Pnma, 8 atoms in the primitive cell, 16.72 Å³ per atom, 10.26 g/cm³", "Neighbours: Hf has 7 Si at 2.68 to 2.88 Å and 6 Hf (2 at 3.31 and 4 at 3.37 Å). Si has 2 Si at 2.45 Å and 7 Hf at 2.68 to 2.88 Å.", "Formation energy: −0.796 eV per atom, from hcp Hf (space group P6_3/mmc) and Si (space group Fd-3m).", "Magnetism: no moments. No lower state came from starting with parallel spins.", "Band gap (SCAN): none, as the valence and conduction bands overlap, by at least 0.63 eV. The density of states at the Fermi level, averaged over about 0.1 eV, is 0.19 per eV per atom."]}, "run_times": {"this_calculation": ["VASP, SCAN single point, 4 runs (8 atoms): from 80 s (200 k-points, light settings) to 4.7 min (200 k-points, spin-polarised, light settings) on 4 vCPUs (AMD EPYC), summing to 11 min.", "The learned potential PET-OMat, finite-difference Hessian to precondition DFT's relaxation, 2 runs (8 atoms): 8 to 9 s each on 4 vCPUs.", "VASP, SCAN relaxation, 2 runs (8 atoms): 2.6 min (144 k-points, 4 steps) and 3.5 min (360 k-points, 3 steps) on 16 vCPUs (AMD EPYC).", "VASP, SCAN single point with band energies (8 atoms, 360 k-points, bands at 753 k-points): 9.5 min on 16 vCPUs (AMD EPYC).", "Together these used 4.9 vCPU-hours."]}}